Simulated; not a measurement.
{"formula": "LaNi12B6", "space_group": "Cmc2_1", "property": "sound speeds, the Debye temperature, and rough estimates of the thermal conductivity", "method": {"name": "Christoffel's equation for sound, starting from the crystal as relaxed in BLYP", "program": "dft", "run_in": "BLYP", "by_quantity": ["Debye temperature, longitudinal speed of sound, transverse speed of sound: BLYP, from the elastic constants"], "in_general": "The elastic constants, from strained cells in the ground state's own method, give the speeds and the Debye temperature. Cahill's model gives the conductivity of a glass, and Slack's formula a rough one for the crystal, with no scattering calculated and the anharmonicity guessed from Poisson's ratio. In our test on 51 measured crystals, with r²SCAN's elastic constants, Slack's was typically off by a factor of 2.6, either way. The ground state's own program gives the stresses. Our own scripts fit the elastic constants to them, and apply the published formulas."}, "structure": {"cell": {"a": 9.757, "b": 7.538, "c": 11.282}, "sites": [["La", "4a", 0, 0.1672, -0.001], ["Ni", "4a", 0, 0.2277, 0.3974], ["Ni", "4a", 0, 0.4257, 0.5857], ["Ni", "8b", 0.1338, 0.0171, 0.2379], ["Ni", "8b", 0.1336, 0.3266, 0.7651], ["Ni", "8b", 0.1326, 0.3448, 0.225], ["Ni", "8b", 0.1813, 0.1883, 0.5608], ["Ni", "8b", 0.1891, 0.4671, 0.4328], ["B", "4a", 0, 0.1628, 0.6728], ["B", "4a", 0, 0.4869, 0.3335], ["B", "8b", 0.2032, 0.1876, 0.3771], ["B", "8b", 0.21, 0.4679, 0.6116]], "relaxed_in": "BLYP", "starting_structure": "a measured one from the Crystallography Open Database"}, "values": {"longitudinal_sound_speed_of_a_polycrystal_in_km/s": 6.0, "shear_sound_speed_of_a_polycrystal_in_km/s": 3.2, "Debye_mean_of_the_sound_speeds_in_km/s": 3.57, "highest_sound_speed_in_any_direction_in_km/s": 6.22, "lowest_sound_speed_in_any_direction_in_km/s": 2.99, "acoustic_impedance_of_a_polycrystal_in_MRayl": 43.6, "Debye_temperature_from_the_elastic_constants_in_K": 479, "least_lattice_thermal_conductivity_at_300_K_by_Cahill's_model_in_W/(m_K)": 1.18, "lattice_thermal_conductivity_at_300_K_by_Slack's_formula_in_W/(m_K)": null}, "notes_on_the_results": {"notes": ["Sound, from the elastic constants by the DFT code's BLYP: in a polycrystal 6.00 km/s lengthwise and 3.20 in shear, from a bulk modulus of 162 GPa, a shear modulus of 74.3 GPa and a density of 7.27 g/cm³. Its acoustic impedance is 43.6 MRayl.", "The three waves' speeds in km/s are 6.22, 3.19 and 2.99 along a; 6.03, 3.26 and 2.99 along b; 5.92, 3.26 and 3.19 along c. Over all directions they range from 2.99 to 6.22.", "Debye temperature: 479 K, from a mean speed of 3.57 km/s, which is over the single crystal's directions and weights the slowest waves most.", "Cahill's model gives 1.18 W/(m K) at 300 K for the conductivity that its lattice would have as a glass, which is roughly the least that it could have.", "In BLYP it is a metal, whose electrons carry and scatter heat, so Slack's estimate is left out."]}, "run_times": {"this_calculation": ["BLYP relaxation in a fixed cell for the elastic constants, 6 runs (38 atoms, 500 k-points): from 19 min (5 steps) to 37 min (6 steps) on 16 vCPUs, summing to 2.7 h."]}}